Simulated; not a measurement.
{"formula": "Ba3Fe(BO3)3", "space_group": "R-3", "property": "orbital make-up of the electronic states", "method": {"name": "r²SCAN+U (U = 2.5 eV on Fe), with Löwdin's projections of the states", "program": "our DFT code", "known_error": "In our tests on eleven compounds of Cr to Ni, VASP's U, which acts on other orbitals than our DFT code's, gave the d states 1 to 9 points more of the valence edge, in one made the lowest empty state another band's, and moved the d states' centre up by up to 0.4 eV and the anion's p down by up to 0.6 in the five where those were compared, while another choice of orbitals often changes a share by 10 to 60% of itself."}, "notes": ["Our DFT code projects the states on free atoms' orbitals, made orthogonal by Löwdin's method, and our own script averages over energy, so counts and shares are approximate.", "A shell's centre is the mean energy of the middle 80% of its filled states, over all its element's atoms, and its marks are the means around their 10% and 90% points. Its count includes its share of the bonds, so a formally empty shell has one too.", "What a shell has below the lowest energy that is counted, as in the 2s bands of N, O and F, is left out, so its count can be short.", "Energies are from the valence-band top, and states are counted down to −12 eV, or −17 for Ba 5p. A shell may have gaps between its marks, so its centre is a mean and needn't be a level. Weight in a distant band can pull a mark far out, and the centre too.", "The U lowers the filled states of the shell that it acts on and raises the empty ones, so these figures depend on its size.", "The shares of the highest filled and the lowest empty state are means over any states that are degenerate with them. Those within 0.3 eV can differ, since a flatter band nearby can outweigh that state.", "The rest of the states lies in shells that aren't named, such as most elements' outer s, or in no orbital, as between the atoms. Most metals' empty p shells aren't projected on, so their neighbours' counts and shares take in part of that weight.", "The empty d shell of Ba is projected on for the shares, and not for the counts.", "The d shell of Ba is wide enough to take in part of the neighbours' states, so its weight in the filled states can be too high.", "These states are calculated without spin–orbit coupling, which would split Ba 5p.", "The remaining notes are on the crystal's structure and ground state.", "In our tests on oxides, the gap in r²SCAN with a U missed measured ones by 0.5 eV on average, and was about as often too wide as too narrow.", "r²SCAN+U can choose the wrong magnetic order, or give one to a crystal that really has none."], "values": {"filled_shells": {"Ba 5p": {"electrons_per_atom": 5.9, "centre_eV": -10.68, "lower_mark_eV": -11.0, "upper_mark_eV": -9.2}, "Fe 3d": {"electrons_per_atom": 5.6, "centre_eV": -5.89, "lower_mark_eV": -7.3, "upper_mark_eV": -2.0}, "B 2p": {"electrons_per_atom": 1.1, "centre_eV": -4.24, "lower_mark_eV": -6.9, "upper_mark_eV": -2.8}, "O 2p": {"electrons_per_atom": 5.1, "centre_eV": -2.6, "lower_mark_eV": -5.7, "upper_mark_eV": -0.6}}, "shares_within_0.3_eV_of_the_valence_band_top_percent": {"O 2p": 91, "Fe 3d": 4, "Ba 5d": 2, "the rest": 3}, "shares_within_0.3_eV_of_the_conduction_band_bottom_percent": {"Fe 3d": 91, "O 2p": 7, "Ba 5d": 1, "the rest": 1}, "shares_of_the_highest_filled_state_percent": {"O 2p": 90, "Fe 3d": 6, "Ba 5d": 1, "the rest": 2}, "shares_of_the_lowest_empty_state_percent": {"Fe 3d": 92, "O 2p": 6, "Ba 5d": 1, "the rest": 1}}, "structure": {"cell": {"a": 12.65, "c": 9.223}, "sites": [["Ba", "18f", 0.0389, 0.4717, 0.3036], ["Fe", "3a", 0, 0, 0], ["Fe", "3b", 0, 0, 0.5], ["B", "18f", 0.0535, 0.1794, 0.2331], ["O", "18f", 0.0134, 0.2572, 0.1898], ["O", "18f", 0.0288, 0.8869, 0.1372], ["O", "18f", 0.0477, 0.1515, 0.3797]], "relaxed_in": "r²SCAN+U (U = 2.5 eV on Fe)", "starting_structure": "a guess, made by putting other elements into another crystal's structure, and relaxing or resizing it with learned potentials"}, "ground_state": {"method": "r²SCAN+U", "program": "our DFT code", "energy_above_hull_meV_per_atom": 0, "magnetic_order": "ferrimagnetic"}, "notes_on_the_results": {"notes": ["The highest energy at which Ba 5p holds most of the states is −10.38 eV, and the next band begins 2.90 eV above that.", "The remaining notes are on the crystal's structure and ground state.", "Its opposed Fe moments are equal, as in an antiferromagnet, and it counts as ferrimagnetic only because no symmetry relates their sites."]}, "run_times": {"this_property": ["Our DFT code, r²SCAN+U single point with density of states, 2 runs (32 atoms, 4×4×4 k-mesh, 8×8×8 k-mesh for the density of states, spin-polarised): 1.8 to 2.0 min each on 16 vCPUs (AMD EPYC).", "Of these, the runs added for the analysis of the shells (methods run: r²SCAN+U) used 32 vCPU-minutes.", "Of these, the runs added for the analysis of the band edges (methods run: r²SCAN+U) used 29 vCPU-minutes.", "A calculation may also rest on runs that weren't added for it."]}}